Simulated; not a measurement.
{"material": "amorphous Si₅₇Mg₃₇Ge₆ oxide", "family": "silicate glasses and oxynitrides", "design": {"base": "Si", "second": "Mg", "second_percent": 37, "third": "Ge", "third_percent": 6, "fourth": null, "fourth_percent": 0, "nitrogen": 0}, "nominal_atomic_percent": {"Ge": 2.28, "Mg": 14.07, "O": 61.98, "Si": 21.67}, "method": "One cell of this glass, which learned potentials quenched from the melt and DFT then relaxed. One cell's values scatter about the glass's. Springs kept the hot anions from pairing. So fast a quench leaves more disorder than a real glass has, and the composition may really crystallise or unmix. VASP then calculated the cells in r²SCAN+rVV10 at one k-point, without spin. A cell counts as relaxed if no force is over 0.15 eV/Å. A learned potential proposes how the ions follow a strain or a field, and directions in which it slides are pinned. That can leave one cell's modulus a fifth too high. The moduli are Voigt's averages, an upper bound. Neighbours are counted within 1.32 times the cation's usual distance to its three nearest anions, and their means are over the cations. The mean bond length averages each kind of bond's median. The formation energy is from the elements' crystals and molecules, whose runs had their own cutoff and k-meshes, with no correction. The electrons' responses are plain r²SCAN's. The spectrum is of independent electrons on a finer mesh, with the empty bands raised by HSE06's shift. Tauc's line is fitted where α is 30,000 to 200,000 per cm, and no gap is given where it ends well below the cells' lowest transitions. The index is at 633 nm, from ε∞ in a finite field, with that spectrum's dispersion.", "check_against_measurements": {"summary": "Against measurements on dense films and bulk glasses of oxides and oxynitrides, this method's mean error, and its root-mean-square error in a change, were: density 1% low and 5% (45 cases); Young's modulus 18% low and 21% (29 cases); index 1% high and 3% (34 cases); dielectric constant κ 3% low and 37% (76 cases); Tauc gap 13% low and 23% (31 cases, and 1 with no value). Over amorphous materials of all sorts, they were 1% high and 2% for 50 bond lengths, and 1% high and 13% for 53 coordination numbers. No formation energy or thermal conductivity was compared.", "properties": {"density": {"bar": "met", "least_change_taken_as_resolved": "12%"}, "Young's modulus": {"bar": "missed, with an error in a change of 21% (23% among films), against a bar of 11% and 64% for predicting no change", "least_change_taken_as_resolved": "26%"}, "refractive index": {"bar": "missed, with an error in a change of 4.1% among films, against a bar of 3.5% and 19% for predicting no change", "least_change_taken_as_resolved": "7%"}, "dielectric constant κ": {"bar": "missed, with an error in a change of 37% (45% among films), against a bar of 15% and 90% for predicting no change", "least_change_taken_as_resolved": "57%"}, "Tauc gap": {"bar": "missed, with an error in a change of 23%, against a bar of 9% and 39% for predicting no change", "least_change_taken_as_resolved": "26%"}, "mean bond length": {"bar": "missed, with an error in a change of 2.7% among films, against a bar of 2% and 22% for predicting no change", "least_change_taken_as_resolved": "4%"}, "mean coordination number": {"bar": "missed, with an error in a change of 13% (15% among films), against a bar of 10% and 69% for predicting no change", "least_change_taken_as_resolved": "17%"}}}, "atoms_in_the_cell": {"Ge": 2, "Mg": 14, "O": 62, "Si": 22}, "density_g_per_cm3": 2.875, "youngs_modulus_gpa": 98.091, "mean_coordination": 4.263, "mean_bond_length_angstrom": 1.794, "formation_energy_ev_per_atom": -2.893, "static_dielectric_constant": 6.949, "refractive_index": 1.601, "tauc_gap_ev": 5.651, "bulk_modulus_gpa": 77.553, "shear_modulus_gpa": 38.044, "electronic_dielectric_constant": 2.529, "hse06_gap_between_levels_at_gamma_ev": 4.845, "failures": [], "structure_from_the_learned_potential": {"cubic_cell_side_angstrom": 10.676, "positions_angstrom": {"Ge": [[2.144, 0.469, 5.756], [7.333, 3.445, 0.611]], "Mg": [[3.93, 2.469, 4.373], [4.018, 9.922, 3.704], [7.802, 7.195, 9.46], [4.84, 8.636, 6.511], [4.096, 6.969, 9.274], [7.8, 5.99, 6.088], [1.251, 0.441, 2.959], [10.339, 5.41, 7.643], [6.837, 6.506, 1.546], [0.835, 6.34, 2.976], [1.101, 6.458, 10.425], [5.813, 0.47, 5.338], [1.401, 3.909, 2.116], [8.054, 9.432, 6.437]], "O": [[3.64, 3.491, 8.058], [1.52, 1.158, 7.254], [8.665, 8.581, 8.239], [6.107, 4.039, 7.493], [10.529, 6.886, 8.985], [4.856, 6.789, 3.414], [2.691, 9.685, 2.339], [3.605, 7.443, 7.446], [3.643, 10.27, 5.75], [1.958, 0.457, 10.427], [9.494, 2.569, 4.695], [9.561, 5.006, 5.886], [9.771, 2.364, 7.632], [9.392, 6.322, 2.759], [8.195, 2.78, 9.818], [8.476, 6.158, 0.374], [0.324, 9.318, 9.494], [2.266, 1.499, 4.366], [0.324, 5.217, 1.05], [0.002, 10.434, 1.309], [4.872, 2.179, 6.019], [8.175, 10.103, 0.652], [0.204, 8.66, 6.888], [4.775, 4.094, 3.742], [8.868, 3.813, 1.489], [6.583, 1.958, 1.237], [9.18, 9.056, 2.908], [7.098, 5.136, 4.536], [4.912, 1.045, 3.387], [2.668, 5.382, 2.803], [1.339, 7.62, 1.367], [5.91, 6.471, 8.847], [6.144, 10.053, 7.086], [1.387, 5.961, 6.96], [6.352, 4.39, 10.152], [2.277, 7.869, 5.318], [6.527, 4.573, 1.989], [4.115, 1.335, 0.894], [7.26, 7.498, 3.225], [6.626, 7.97, 0.311], [8.914, 0.955, 2.789], [0.88, 3.318, 5.944], [3.497, 5.611, 5.391], [0.029, 7.65, 4.238], [5.489, 1.635, 8.455], [0.919, 10.085, 4.884], [8.123, 5.544, 8.155], [7.983, 0.652, 8.27], [2.63, 3.145, 10.491], [6.08, 7.163, 5.877], [5.764, 10.137, 1.656], [6.077, 10.156, 9.728], [2.681, 5.562, 9.608], [8.534, 7.858, 5.311], [10.156, 1.108, 9.805], [3.568, 8.235, 0.051], [1.084, 3.643, 8.512], [5.539, 9.129, 4.491], [1.71, 2.011, 1.859], [7.023, 2.589, 3.822], [0.373, 4.45, 3.66], [7.801, 0.469, 5.168]], "Si": [[0.673, 2.571, 7.331], [6.395, 0.306, 8.403], [6.645, 9.537, 0.427], [9.408, 5.351, 1.39], [8.952, 7.655, 3.735], [8.977, 1.763, 8.919], [8.313, 1.636, 4.17], [0.784, 8.498, 5.375], [5.017, 2.845, 7.472], [6.042, 7.575, 4.324], [5.398, 1.049, 1.818], [2.612, 1.719, 0.559], [6.642, 5.04, 8.669], [9.131, 10.29, 1.931], [10.259, 8.353, 8.382], [10.35, 3.935, 4.992], [2.671, 6.633, 6.392], [6.484, 4.107, 3.561], [0.413, 10.648, 10.38], [2.601, 8.55, 1.222], [3.891, 5.521, 3.827], [2.568, 4.035, 9.132]]}}, "structure_relaxed_by_dft": {"cubic_cell_side_angstrom": 10.657, "positions_angstrom": {"Ge": [[2.132, 0.467, 5.754], [7.315, 3.443, 0.613]], "Mg": [[3.917, 2.465, 4.358], [4.008, 9.902, 3.715], [7.8, 7.176, 9.438], [4.814, 8.626, 6.507], [4.095, 6.955, 9.268], [7.777, 5.977, 6.081], [1.241, 0.448, 2.957], [10.288, 5.405, 7.64], [6.815, 6.49, 1.534], [0.83, 6.323, 2.967], [1.095, 6.437, 10.405], [5.799, 0.469, 5.327], [1.403, 3.895, 2.117], [8.009, 9.407, 6.409]], "O": [[3.62, 3.511, 7.999], [1.511, 1.156, 7.258], [8.64, 8.572, 8.207], [6.107, 4.029, 7.466], [10.492, 6.878, 8.98], [4.838, 6.791, 3.424], [2.683, 9.659, 2.352], [3.59, 7.424, 7.442], [3.633, 10.245, 5.745], [1.969, 0.462, 10.38], [9.492, 2.556, 4.688], [9.534, 4.996, 5.879], [9.742, 2.373, 7.605], [9.374, 6.304, 2.744], [8.208, 2.835, 9.796], [8.443, 6.097, 0.366], [0.316, 9.319, 9.466], [2.261, 1.492, 4.355], [0.327, 5.187, 1.041], [0.016, 10.43, 1.299], [4.861, 2.169, 5.998], [8.176, 10.092, 0.624], [0.226, 8.641, 6.881], [4.767, 4.09, 3.735], [8.847, 3.778, 1.524], [6.587, 1.938, 1.231], [9.175, 9.029, 2.876], [7.082, 5.154, 4.512], [4.906, 1.041, 3.389], [2.662, 5.381, 2.795], [1.323, 7.604, 1.364], [5.905, 6.462, 8.829], [6.124, 10.04, 7.08], [1.363, 5.943, 6.948], [6.304, 4.36, 10.123], [2.279, 7.84, 5.296], [6.504, 4.563, 1.977], [4.124, 1.301, 0.892], [7.246, 7.489, 3.207], [6.639, 7.95, 0.303], [8.9, 0.949, 2.785], [0.892, 3.317, 5.937], [3.489, 5.583, 5.394], [0.023, 7.63, 4.227], [5.449, 1.64, 8.448], [0.912, 10.063, 4.87], [8.117, 5.529, 8.144], [7.949, 0.672, 8.29], [2.676, 3.133, 10.451], [6.068, 7.159, 5.882], [5.787, 10.102, 1.678], [6.039, 10.142, 9.724], [2.675, 5.56, 9.589], [8.509, 7.845, 5.293], [10.146, 1.136, 9.785], [3.579, 8.211, 0.074], [1.072, 3.636, 8.516], [5.548, 9.131, 4.492], [1.727, 2.005, 1.847], [7.014, 2.59, 3.822], [0.375, 4.45, 3.652], [7.788, 0.47, 5.168]], "Si": [[0.669, 2.571, 7.324], [6.364, 0.313, 8.399], [6.644, 9.519, 0.424], [9.39, 5.314, 1.395], [8.937, 7.637, 3.716], [8.958, 1.784, 8.905], [8.303, 1.632, 4.165], [0.786, 8.476, 5.361], [5.001, 2.846, 7.447], [6.041, 7.571, 4.323], [5.404, 1.032, 1.823], [2.632, 1.712, 0.546], [6.63, 5.025, 8.654], [9.123, 10.273, 1.913], [10.236, 8.347, 8.362], [10.336, 3.93, 4.988], [2.657, 6.609, 6.388], [6.471, 4.104, 3.554], [0.42, 10.649, 10.35], [2.595, 8.524, 1.235], [3.882, 5.515, 3.826], [2.568, 4.035, 9.105]]}}, "run_times": ["melt and quench on the learned potential PET-MAD-S 1.6 (with VASP's single points, to correct its pressure), 6 runs (97 to 100 atoms): 4,791 to 7,715 s each on 4 vCPUs (AMD EPYC).", "r²SCAN+rVV10 relaxation in VASP, 6 runs (97 to 100 atoms): 326 to 623 s each on 16 vCPUs (AMD EPYC, Intel Xeon).", "r²SCAN response to a field in VASP, 4 runs (100 atoms): 896 to 1,931 s each on 16 vCPUs (AMD EPYC).", "r²SCAN+rVV10 force constants in VASP, 4 runs (100 atoms): 839 to 1,338 s each on 16 vCPUs (AMD EPYC).", "r²SCAN+rVV10 elastic constants in VASP, 6 runs (97 to 100 atoms): 1,202 to 2,142 s each on 16 vCPUs (AMD EPYC, Intel Xeon).", "HSE06 levels in VASP, 4 runs (100 atoms): 109 to 216 s each on 16 vCPUs (AMD EPYC).", "r²SCAN optical spectrum in VASP, 4 runs (100 atoms): 380 to 571 s each on 16 vCPUs (AMD EPYC, Intel Xeon)."]}